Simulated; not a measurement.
{"formula": "Mg3TiNi2", "space_group": "Fd-3m", "property": "electric field gradients and quadrupole couplings", "method": {"name": "r²SCAN", "program": "our DFT code", "known_error": "In our tests on 74 crystals, 83 quadrupole couplings of various elements lay typically 10% from the measured ones, and within 25% four times in five, though small ones can be far off."}, "notes": ["The gradients are for atoms at rest. Vzz is the tensor's principal value of largest size. A coupling is the size of eQVzz/h, for the isotope's tabulated quadrupole moment Q (Stone, IAEA, INDC(NDS)-0833, 2021).", "The gradient at Ni is less sure than the known error says. In our repeats of gradients over 0.3 × 10²¹ V/m² that passed our other checks, our DFT code's and VASP's sizes differed by over a quarter at 17 of 48 sites of Ni and 12 of 44 of Ir, against 4% of all others."], "caution": "Some of these results are doubtful; see the notes after them.", "values": {"sites": {"Mg": {"Vzz_1e21_V_per_m2": 1.23, "asymmetry": 0.84, "isotope": "25Mg", "quadrupole_coupling_size_MHz": 5.91, "highest_NQR_line_MHz": 1.61}, "Ti": {"Vzz_1e21_V_per_m2": -4.59, "asymmetry": 0.0, "Vzz_axis": "along ⟨111⟩", "isotope": "49Ti", "quadrupole_coupling_size_MHz": 27.4, "highest_NQR_line_MHz": 5.88}, "Ni": {"Vzz_1e21_V_per_m2": -3.3, "asymmetry": 0.0, "isotope": "61Ni", "quadrupole_coupling_size_MHz": 12.9, "highest_NQR_line_MHz": 6.46}}}, "structure": {"origin_choice": 2, "cell": {"a": 11.562}, "sites": [["Mg", "48f", 0.4325, 0.125, 0.125], ["Ti", "16c", 0, 0, 0], ["Ni", "32e", 0.2043, 0.2043, 0.2043]], "relaxed_in": "r²SCAN", "starting_structure": "a calculated one from the Materials Project"}, "ground_state": {"method": "r²SCAN", "program": "our DFT code", "energy_above_hull_meV_per_atom": 0, "magnetic_order": "none"}, "notes_on_the_results": {"notes": ["Among the atoms of Ti, Vzz lies along 4 different directions.", "At Mg and Ni, a coarser mesh of k-points may change the gradient by up to a quarter, or by 0.04 × 10²¹ V/m² where it is small.", "Where the asymmetry is near 1, Vzz's sign and axis say little."]}, "run_times": {"this_property": ["Our DFT code, r²SCAN single point with electric field gradients (24 atoms, 8×8×8 k-mesh): 14 s on 16 vCPUs (AMD EPYC).", "Our DFT code, r²SCAN single point with electric field gradients (24 atoms, 6×6×6 k-mesh): 28 s on 4 vCPUs (AMD EPYC).", "Together these used 5.6 vCPU-minutes."]}}